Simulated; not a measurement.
{"formula": "In2ZrF6", "space_group": "C2/m", "property": "surface energy and band edges", "of": {"face": "(1 1 -2)", "termination": "F, with F at 1.00 Å and F at 1.14 Å beneath it as cut"}, "method": {"name": "r²SCAN+rVV10 on a slab", "program": "dft"}, "notes": ["The cut isn't flat, but goes round some atoms.", "The cut breaks 7.5 In–F (2.50 to 2.58 Å) bonds per nm², for the two new faces together.", "The slab is bare and stoichiometric. A learned potential (PET-OMat) chose its cut and starting positions, from which r²SCAN+rVV10 relaxed it.", "The remaining notes are on the crystal's structure and ground state.", "The gap of a halide in r²SCAN+rVV10 is typically 25 to 35% too narrow, by our tests."], "caution": "Some of these results are doubtful; see the notes after them.", "values": {"surface_energy_J_per_m2": null, "ionisation_energy_eV": null, "electron_affinity_eV": null}, "structure": {"cell": {"a": 6.785, "b": 7.546, "c": 6.791, "beta": 109.5}, "sites": [["In", "4i", 0.3603, 0, 0.6683], ["Zr", "2a", 0, 0, 0], ["F", "4i", 0.3088, 0, 0.0281], ["F", "8j", 0.0492, 0.1864, 0.2216]], "relaxed_in": "r²SCAN+rVV10", "starting_structure": "a calculated one from the Alexandria database", "slab": {"atoms": 36, "thickness_A": 12.2, "surface_cell": {"a": 5.07, "b": 10.85, "gamma": 76.8}}}, "ground_state": {"method": "r²SCAN+rVV10", "program": "dft", "energy_above_hull_meV_per_atom": 68, "magnetic_order": "none"}, "notes_on_the_results": {"notes": ["More than 3.5 Å below the face, neighbouring atoms move 0.8 Å against each other as the slab relaxes, so it may no longer be a piece of this crystal. So its figures are unreliable, and none is given as a value."], "on_the_method": {"known_error": "None applies, since it gives no value."}}, "run_times": {"this_property": ["The learned potential PET-OMat, first guess at the structure, which DFT may not use (9 atoms): 10 s on 4 vCPUs (AMD EPYC).", "The learned potential PET-OMat, screening and relaxations of candidate slabs, 3 runs (at most 128 atoms): from 63 s (1 face) to 6.5 min (14 faces) on 16 vCPUs (AMD EPYC), summing to 9.4 min.", "r²SCAN+rVV10 relaxation in a fixed cell, 7 runs (cell with vacuum): from 15 s (27 atoms, 16 k-points, 6 steps) to 90 s (54 atoms, 8 k-points, 12 steps) on 16 vCPUs (AMD EPYC), summing to 4.4 min.", "r²SCAN+rVV10 single point, 7 runs (cell with vacuum): from 9 s (27 atoms, 16 k-points) to 27 s (54 atoms, 8 k-points) on 16 vCPUs (AMD EPYC), summing to 2.0 min.", "r²SCAN+rVV10 single point, 5 runs: from 7 s (9 atoms, 4×4×4 k-mesh) to 18 s (27 atoms, 6 k-points, cell with vacuum) on 4 vCPUs (AMD EPYC), summing to 57 s.", "r²SCAN+rVV10 single point with band energies, 3 runs (cell with vacuum): from 23 s (36 atoms, 16 k-points, bands at 24 k-points) to 50 s (54 atoms, 8 k-points, bands at 22 k-points) on 16 vCPUs (AMD EPYC), summing to 1.7 min.", "r²SCAN+rVV10 single point with band energies, 2 runs (9 atoms, bands at 1 k-point): 6 s (45 k-points) and 7 s (63 k-points) on 4 vCPUs (AMD EPYC).", "HSE06 single point with band energies (9 atoms, 63 k-points, bands at 5 k-points): 19 s on 16 vCPUs (AMD EPYC).", "HSE06 single point, 2 runs (27 atoms, cell with vacuum): 23 s (9 k-points) and 33 s (6 k-points) on 16 vCPUs (AMD EPYC).", "Together these used 5.1 vCPU-hours.", "These runs were for 4 cuts of its faces together."]}}